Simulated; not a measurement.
{"formula": "C12H14O2S", "space_group": "P2_1", "property": "Bader charges", "method": {"name": "r²SCAN+rVV10, with Bader's analysis of the density", "program": "our DFT code", "known_error": "In our tests on over 100 crystals, our DFT code's and VASP's mean charges of an element differed by 0.01 e in the median, and by about 0.3 e at most, in perchlorates, where our DFT code's match a calculation with all the electrons."}, "notes": ["Sites are numbered by element in the order of the structure's list, and are given only where an element's atoms differ by 0.05 e or more.", "A Bader charge is not an oxidation state: in a salt it's usually smaller, and in an alloy it also counts how the atoms share the space.", "Our own script averages the atoms' charges, and gives any maximum of the density on a bond between two like atoms of a non-metal or metalloid to those atoms.", "The remaining notes are on the crystal's structure and ground state.", "In a crystal of molecules, the gap in r²SCAN+rVV10 was typically 35 to 45% narrower than by G₀W₀ in our tests."], "values": {"mean_charges_e": {"C": 0.04, "H": 0.05, "O": -1.26, "S": 1.32}, "charges_of_unlike_sites_e": {"C1": -0.04, "C2": 1.01, "C3": -0.04, "C4": -0.02, "C5": -0.04, "C6": -0.21, "C7": -0.02, "C8": -0.04, "C9": 0.06, "C10": 0.03, "C11": -0.04, "C12": -0.16, "H1": 0.07, "H2": 0.06, "H3": 0.1, "H4": 0.04, "H5": 0.09, "H6": 0.02, "H7": 0.08, "H8": 0.03, "H9": 0.03, "H10": 0.02, "H11": 0.06, "H12": 0.01, "H13": 0.11, "H14": 0.01, "O1": -1.19, "O2": -1.33}, "mean_basin_volumes_Å3": {"C": 9.6, "H": 6.2, "O": 17.7, "S": 14.9}}, "structure": {"cell": {"a": 8.202, "b": 5.803, "c": 11.081, "beta": 105.36}, "sites": [["C", "2a", 0.0109, 0.016, 0.2501], ["C", "2a", 0.0074, 0.8192, 0.1613], ["C", "2a", 0.0026, 0.9223, 0.615], ["C", "2a", 0.1412, 0.2856, 0.4152], ["C", "2a", 0.1351, 0.6526, 0.7746], ["C", "2a", 0.1483, 0.0827, 0.3503], ["C", "2a", 0.1435, 0.8522, 0.708], ["C", "2a", 0.1623, 0.6768, 0.1668], ["C", "2a", 0.295, 0.7918, 0.1101], ["C", "2a", 0.3666, 0.0172, 0.1735], ["C", "2a", 0.4347, 0.6162, 0.1131], ["C", "2a", 0.4588, 0, 0.3115], ["H", "2a", 0.0046, 0.0822, 0.565], ["H", "2a", 0.1183, 0.5192, 0.1143], ["H", "2a", 0.2499, 0.3335, 0.4904], ["H", "2a", 0.2235, 0.6268, 0.2636], ["H", "2a", 0.2413, 0.5974, 0.8499], ["H", "2a", 0.2317, 0.8355, 0.0127], ["H", "2a", 0.2577, 0.9547, 0.7291], ["H", "2a", 0.2677, 0.1481, 0.1591], ["H", "2a", 0.3855, 0.4713, 0.0516], ["H", "2a", 0.4579, 0.0828, 0.1255], ["H", "2a", 0.4373, 0.3761, 0.6709], ["H", "2a", 0.4596, 0.1935, 0.9154], ["H", "2a", 0.5065, 0.1683, 0.35], ["H", "2a", 0.4834, 0.5478, 0.2079], ["O", "2a", 0.1233, 0.2785, 0.9196], ["O", "2a", 0.4181, 0.0139, 0.5407], ["S", "2a", 0.333, 0.9073, 0.4168]], "relaxed_in": "r²SCAN+rVV10", "starting_structure": "a measured one from the Crystallography Open Database"}, "ground_state": {"method": "r²SCAN+rVV10", "program": "our DFT code", "energy_above_hull_meV_per_atom": 178, "magnetic_order": "none"}, "notes_on_the_results": {"notes": ["The remaining notes are on the crystal's structure and ground state.", "Its volume ends 6% smaller than in the measured structure from which it began. The calculation leaves out thermal and zero-point expansion."]}, "run_times": {"this_property": ["Our DFT code, r²SCAN+rVV10 single point with Bader charges (58 atoms, 80 k-points): 48 s on 16 vCPUs (Intel Xeon)."]}}